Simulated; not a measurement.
{"formula": "HgGa2Se3S", "space_group": "P1", "property": "refractive index and optical absorption", "method": {"name": "r²SCAN+rVV10 by independent particles, moved to HSE06's gap, without excitons, local fields, phonons or spin–orbit coupling", "program": "dft", "known_error": "In our tests on 54 crystals with direct gaps over 1.2 eV, it missed the refractive index measured below the gap by 3% on average, while Abbe numbers were about a quarter too high, and absorption near the edge was often only half the measured."}, "notes": ["If p, d or f levels of Hg form a band edge, spin–orbit coupling mixes them, which can shrink the spread between polarisations.", "The onsets share the error of HSE06's gap. In our tests on 150 semiconductors to which it gave 1 to 4 eV, HSE06 missed the measured gap by 0.3 eV on average, and was up to about 1 eV too narrow in ionic ones.", "The remaining notes are on the crystal's structure and ground state.", "The gap in r²SCAN+rVV10 is typically 20 to 30% too narrow, by our tests."], "caution": "Some of these results are doubtful; see the notes after them.", "structure": {"cell": {"a": 5.682, "b": 5.729, "c": 6.647, "alpha": 115.34, "beta": 114.49, "gamma": 90.75}, "sites": [["Hg", "1a", 0, 0, 0], ["Ga", "1a", 0.2508, 0.741, 0.4942], ["Ga", "1a", 0.4926, 0.4952, 0.0028], ["Se", "1a", 0.1141, 0.576, 0.7174], ["Se", "1a", 0.5998, 0.1371, 0.7192], ["Se", "1a", 0.8617, 0.8769, 0.2837], ["S", "1a", 0.3974, 0.4049, 0.2683]], "relaxed_in": "r²SCAN+rVV10", "starting_structure": "a calculated one from the Open Quantum Materials Database"}, "values": {"refractive_index_at_long_wavelengths": 2.66, "electronic_permittivity": 7.06, "refractive_index_at_589_nm": 3.0, "refractive_index_at_589_nm_by_polarisation": {"at 32° from c": 2.89, "at 44° from a": 3.01, "at 46° from b": 3.09}, "birefringence_at_long_wavelengths": 0.066, "birefringence_at_589_nm": 0.193, "abbe_number": null, "onset_of_direct_absorption_at_1_per_μm_eV": 2.11, "onset_above_band_gap_eV": 0.06, "onset_of_direct_absorption_at_10_per_μm_eV": 3.07, "direct_absorption_at_589_nm_per_μm": 0.94, "efficiency_of_an_ideal_solar_cell_0.5_μm_thick_by_direct_absorption_percent": 19.6}, "ground_state": {"method": "r²SCAN+rVV10", "program": "dft", "energy_above_hull_meV_per_atom": 3, "magnetic_order": "none"}, "notes_on_the_results": {"notes": ["Every transition is moved up by 0.52 eV, which makes the least direct gap 2.05 eV, as in HSE06. That is also its band gap.", "The transition across r²SCAN+rVV10's least direct gap, at Γ, is allowed: its Kane energy 2|p|²/m is 3.42 eV, as a mean over polarisations. Another strong transition lies only 0.04 eV higher, and isn't counted.", "Some polarisation reaches 1 per μm at 2.07 eV, and at 2.31 eV all of them do, a spread of 0.25 eV. The first polarisation lies at 14° from a and the last at 28° from c, 89° apart.", "Up to 9 eV, the mean ε₂, smoothed by 0.1 eV, has peaks of 8.0 at 3.8 eV and 9.2 at 6.3 eV.", "Light of 589 nm lies above the direct gap, so the index there is the real part of a complex one, which we haven't tested and which can change fast with the wavelength. The mean index rises by 0.1958 from 656 to 486 nm, for an Abbe number of 10.2, which doesn't count, since the crystal absorbs at or near those wavelengths.", "Sunlight (AM1.5G) offers 13.6 mA/cm² above the band gap of 2.05 eV, of which a film 500 nm thick on a mirror, with no reflection at its front, absorbs 12.2. With only the radiative loss of a perfect absorber with that gap, a film's efficiency would be 19.6%.", "Spin–orbit coupling, which is left out, narrows the least direct gap by 0.10 eV, and may move the onsets by as much."]}, "run_times": {"this_property": ["HSE06 single point with band energies (7 atoms, 4×4×4 k-mesh, bands at 2 k-points): 34 s on 16 vCPUs (Intel Xeon).", "r²SCAN+rVV10 single point with independent-particle optics (7 atoms, 120 k-points, 60-point k-mesh for the optics, 83 bands, k·p interpolation between the k-points): 89 s on 4 vCPUs (Intel Xeon).", "r²SCAN+rVV10 single point with independent-particle optics (7 atoms, 120 k-points, 1 k-point for the optics, 13 empty bands): 72 s on 4 vCPUs (Intel Xeon).", "Together these used 20 vCPU-minutes."]}}